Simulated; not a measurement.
{"formula": "TlBiMnF6", "space_group": "P-31c", "property": "orbital make-up of the electronic states", "method": {"name": "r²SCAN+U (U = 1.7 eV on Mn), with Löwdin's projections of the states", "program": "our DFT code", "known_error": "In our tests on eleven compounds of Cr to Ni, VASP's U, which acts on other orbitals than our DFT code's, gave the d states 1 to 9 points more of the valence edge, in one made the lowest empty state another band's, and moved the d states' centre up by up to 0.4 eV and the anion's p down by up to 0.6 in the five where those were compared, while another choice of orbitals often changes a share by 10 to 60% of itself."}, "notes": ["Our DFT code projects the states on free atoms' orbitals, made orthogonal by Löwdin's method, and our own script averages over energy, so counts and shares are approximate.", "A shell's centre is the mean energy of the middle 80% of its filled states, over all its element's atoms, and its marks are the means around their 10% and 90% points. Its count includes its share of the bonds, so a formally empty shell has one too.", "What a shell has below the lowest energy that is counted, as in the 2s bands of N, O and F, is left out, so its count can be short.", "Energies are from the valence-band top, and states are counted down to −12 eV, or −17 for Tl 6s and Bi 6s. A shell may have gaps between its marks, so its centre is a mean and needn't be a level. Weight in a distant band can pull a mark far out, and the centre too.", "The U lowers the filled states of the shell that it acts on and raises the empty ones, so these figures depend on its size.", "The shares of the highest filled and the lowest empty state are means over any states that are degenerate with them. Those within 0.3 eV can differ, since a flatter band nearby can outweigh that state.", "The rest of the states lies in shells that aren't named, such as most elements' outer s, or in no orbital, as between the atoms. Most metals' empty p shells aren't projected on, so their neighbours' counts and shares take in part of that weight.", "These states are calculated without spin–orbit coupling, which would split Bi 6p and Tl 6p.", "The remaining notes are on the crystal's structure and ground state.", "In our tests on five chlorides and bromides, the gap in r²SCAN with a U was up to 1.5 eV too narrow. We have tested no fluoride, whose gap may be several eV too narrow.", "With spin–orbit coupling a gap in r²SCAN+U is usually too narrow, so it needn't be nearer the real one than the gap without.", "r²SCAN+U can choose the wrong magnetic order, or give one to a crystal that really has none."], "caution": "The crystal's structure or ground state is in some doubt; see the notes after the results.", "structure": {"cell": {"a": 6.008, "c": 11.139}, "sites": [["Tl", "2b", 0, 0, 0], ["Bi", "2c", "1/3", "2/3", 0.25], ["Mn", "2d", "2/3", "1/3", 0.25], ["F", "12i", 0.0179, 0.3878, 0.6473]], "relaxed_in": "r²SCAN+U (U = 1.7 eV on Mn)", "starting_structure": "a calculated one from the Alexandria database"}, "values": {"filled_shells": {"Tl 6s": {"electrons_per_atom": 1.9, "centre_eV": -2.85, "lower_mark_eV": -5.5, "upper_mark_eV": -1.3}, "Tl 6p": {"electrons_per_atom": 0.3, "centre_eV": -4.07, "lower_mark_eV": -5.3, "upper_mark_eV": -1.9}, "Bi 6s": {"electrons_per_atom": 1.9, "centre_eV": -8.54, "lower_mark_eV": -10.2, "upper_mark_eV": -1.5}, "Bi 6p": {"electrons_per_atom": 1.0, "centre_eV": -5.25, "lower_mark_eV": -5.6, "upper_mark_eV": -3.5}, "Mn 3d": {"electrons_per_atom": 5.1, "centre_eV": -1.72, "lower_mark_eV": -4.9, "upper_mark_eV": -0.2}, "F 2p": {"electrons_per_atom": 5.7, "centre_eV": -4.1, "lower_mark_eV": -5.4, "upper_mark_eV": -2.6}}, "shares_within_0.3_eV_of_the_valence_band_top_percent": {"Mn 3d": 66, "F 2p": 28, "Tl 6s": 2, "Bi 6p": 1, "Bi 6s": 1, "the rest": 2}, "shares_within_0.3_eV_of_the_conduction_band_bottom_percent": {"Bi 6p": 55, "Tl 6p": 22, "F 2p": 12, "Mn 3d": 2, "Tl 6s": 1, "the rest": 8}, "shares_of_the_highest_filled_state_percent": {"Mn 3d": 60, "F 2p": 32, "Tl 6s": 7, "the rest": 1}, "shares_of_the_lowest_empty_state_percent": {"Bi 6p": 54, "Tl 6p": 24, "F 2p": 11, "Mn 3d": 5, "the rest": 7}, "other_spins_edge_below_the_valence_band_top_eV": 1.01, "other_spins_edge_above_the_conduction_band_bottom_eV": 0.04, "top_and_bottom_have_opposite_spins": true}, "ground_state": {"method": "r²SCAN+U", "program": "our DFT code", "energy_above_hull_meV_per_atom": 94, "magnetic_order": "ferromagnetic", "kind_of_order_is_decided_in_this_method": false}, "notes_on_the_results": {"notes": ["The remaining notes are on the crystal's structure and ground state.", "The magnetic order is undecided, since the lowest states are too close to rank with confidence.", "The gap depends on the order: in r²SCAN+U and on the same k-points, another state, with opposed spins and no net moment, has a gap that is 0.15 eV wider."]}, "run_times": {"this_property": ["Our DFT code, r²SCAN+U single point with density of states (18 atoms, 75 k-points, 605-point k-mesh for the density of states, spin-polarised): 56 s on 16 vCPUs (Intel Xeon)."]}}